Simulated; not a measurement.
{"material": "amorphous Hf₅₉Si₂₉Y₁₂ oxide", "nominal_atomic_percent": {"Hf": 20.07, "O": 65.99, "Si": 9.86, "Y": 4.08}, "how_its_cells_were_made": "The learned potential PET-MAD-S 1.6 cooled 6 melts of about 100 atoms (starting temperature 4200 to 4500 K) at 93 to 99 K/ps, with its pressure corrected to DFT's, to 45% of their starting temperature, and then to 300 K in a few ps. VASP, in r²SCAN+rVV10 without spin, then relaxed each glass's atoms and volume at 0 K. Springs kept the hot anions from pairing. So fast a quench leaves more disorder than a real glass has, and the composition may really crystallise or unmix.", "cell": "Number 5 of 6. One cell's values scatter about the glass's.", "atoms_in_the_cell": {"Hf": 20, "O": 66, "Si": 10, "Y": 4}, "structure": {"method": "A learned potential's quench, last relaxed in r²SCAN+rVV10 by our DFT code.", "cubic_cell_side_angstrom": 10.87, "positions_angstrom": {"Hf": [[5.62, 6.02, 7.82], [6.57, 9.63, 7.12], [9.34, 0.91, 9.14], [7.92, 3.92, 8.59], [8.81, 3.18, 3.75], [9.41, 7.08, 7.72], [4.97, 4.94, 0.05], [2.33, 5.93, 5.88], [1.98, 3.22, 10.57], [4.23, 9.03, 4.32], [1.09, 9.09, 9.43], [8.31, 6.02, 2.17], [6.62, 0.45, 3.48], [9.35, 0.63, 1.7], [10.56, 0.9, 5.18], [6.57, 0.13, 10.05], [8.5, 8.8, 4.49], [2.33, 0.97, 8.11], [0.16, 3.79, 7.27], [4.21, 8.79, 9.43]], "O": [[9.4, 7.16, 3.68], [1.08, 0.55, 6.54], [9.08, 0.84, 6.96], [10.58, 4.95, 3.74], [5.15, 5.43, 3.5], [3.14, 0.65, 1.85], [9.06, 4.02, 1.88], [9.78, 2.08, 0.23], [8.42, 7.92, 1.17], [5.27, 1.54, 4.59], [8.39, 10.19, 2.96], [2.47, 7.4, 9.18], [3.21, 7.72, 5.7], [0.57, 10.85, 1.88], [1.15, 5.58, 7.9], [1.74, 3.98, 5.93], [2.68, 5.38, 3.93], [3.8, 7.64, 2.86], [10.27, 2.94, 5.49], [8.27, 8.19, 6.49], [7.59, 3.25, 6.68], [4.02, 3.06, 0.61], [5.88, 4.35, 9.09], [0.36, 0.09, 9.24], [6.06, 5.77, 5.93], [1.01, 7.29, 2.86], [7.74, 1.81, 2.38], [3.6, 5.66, 7.51], [9.38, 7.5, 9.72], [6.96, 9.94, 5.11], [2.95, 1.29, 10.17], [7.54, 6.23, 8.43], [1.49, 2.77, 8.61], [9.53, 5.13, 7.37], [4.97, 6.7, 9.83], [0.54, 6.86, 5.42], [7.62, 4.88, 3.88], [5.45, 0.91, 0.63], [9.75, 2.79, 8.48], [10.06, 6.16, 1.14], [8.08, 1.53, 4.82], [2.57, 9.78, 8.13], [3.78, 1.68, 6.96], [0.25, 8.56, 0.4], [10.19, 1.84, 3.22], [8.64, 4.46, 10.33], [3.59, 5.53, 1.39], [7.84, 10.06, 8.59], [2.97, 4.82, 9.86], [1.54, 2.58, 1.71], [4.59, 10.23, 6.01], [5.17, 10.48, 8.65], [2.78, 9.32, 10.74], [2.46, 9.69, 4.02], [0.17, 8.34, 7.77], [8.49, 10.78, 0.02], [6.92, 7.34, 3.86], [0.33, 4.21, 10.84], [6.64, 5.75, 0.95], [10.28, 9.77, 4.97], [1.57, 1.33, 4.02], [6.39, 0.94, 6.82], [5.82, 9.12, 10.64], [7.46, 1.88, 9.25], [5.28, 10.02, 2.98], [5.5, 8.05, 7.76]], "Si": [[9.72, 3.73, 0.38], [6.42, 5.89, 4.38], [7.79, 1.7, 6.42], [3.78, 6.03, 2.89], [9.85, 7.57, 0.42], [1.65, 1.09, 2.4], [4.88, 0.98, 6.04], [0.03, 6.55, 3.86], [2.51, 5.88, 8.73], [3.95, 1.41, 0.63]], "Y": [[1.99, 8.92, 1.93], [1.33, 3.54, 3.85], [1.42, 9.13, 6.01], [7.09, 7.46, 10.35]]}}, "density": {"method": "The volume that VASP's r²SCAN+rVV10 gave after the learned potential's quench.", "known_error": "It was 4% from the measured density (root mean square) in 45 oxide glasses and dense films.", "g_per_cm3": 6.8}, "thermal_conductivity": {"method": "Calculated by the harmonic theory of Allen and Feldman, in r²SCAN+rVV10 without spin, by our plane-wave PAW DFT code. That relaxed the cell's atoms again at its volume, to 0.003 eV/Å, and found its force constants by perturbation theory, at 500 eV and Γ. They were interpolated to 4×4×4 wavevectors, with the long-ranged forces of the Born charges. A mode's diffusivity sums its couplings to the others by the heat flux, and we gave that sum's delta function a Gaussian's standard deviation of 1.2 meV, which is four spacings of the lower half of the modes. The modes have Bose–Einstein statistics, and the structure is frozen at every temperature. Anharmonicity, the long free paths of sound waves, any electrons' heat and a film's interfaces are left out.", "known_error": "It usually reads low, and it failed its check on films. For about 55 bulk oxide glasses at room temperature, it gave a median 0.8 of the measured value, and 0.65 to 1.1 for eight in ten. About a quarter of those were measured as diffusivities, which we multiplied by our own heat capacities. For 19 oxide and nitride films the median was 0.8 too, but that range was 0.5 to 1.6, and it predicted the changes between one laboratory's films no better than assuming none. In–Zn and In–Ga–Zn oxides read 0.45 to 0.75, and no oxide of Hf or Zr could be checked. Other temperatures are nearly unchecked, and the cold values can be much lower still, as Si₃N₄'s was at 100 K.", "at_300_k_w_per_m_k": 0.681, "along_x_y_and_z_at_300_k_w_per_m_k": [0.702, 0.668, 0.673], "by_temperature_w_per_m_k": {"100 K": 0.339, "150 K": 0.466, "200 K": 0.561, "250 K": 0.63, "300 K": 0.681, "400 K": 0.746, "500 K": 0.783, "600 K": 0.806}}, "dielectric_response": {"method": "Perturbation theory in r²SCAN+rVV10 by our DFT code, on a shifted 2×2×2 mesh, with the ions' part from the harmonic modes at Γ. One soft mode can dominate that part in a cell.", "known_error": "These weren't themselves checked against measurements. In 356 oxide cells both constants were a median 2% above those of a method in VASP, whose static constant erred by about 25% against measured oxides. That one was 1.6 to 1.8 times too high for five of nine films with much La or Zr, and only 0.4 to 0.6 of the four highest measured constants, those of Nb₂O₅, SrTa₂O₆, LaLuO₃ and a bismuth borate.", "electronic_dielectric_constant": 3.62, "static_dielectric_constant": 14.6, "mean_born_charges_e": {"Hf": 4.84, "O": -2.22, "Si": 3.47, "Y": 3.71}}, "run_times": ["r²SCAN+rVV10 relaxation, perturbation theory with a field and Allen–Feldman sums in our DFT code (100 atoms): 666 s on 16 vCPUs (AMD EPYC)."]}